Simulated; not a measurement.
{"fragment": "CH3CH", "formula": "C2H4", "face": "hexagonal MoSi₂(10-11)", "about": "Part of a network of reactions for the thermal atomic layer deposition of MoSi2 on itself. The slab was cut from the crystal at rev-vdW-DF2's lattice (a = 4.612, c = 6.600 Å), and is 6.8 Å thick, with its lowest 45% of atoms held and Si outermost. In rev-vdW-DF2 it had the lowest surface energy, by only 0.7%, of 24 endings of 6 low-index faces that aren't polar, each in its smallest cell, at chemical potentials midway between those of the film's equilibria with its two neighbouring solids. In rev-vdW-DF2's tests of this slab with Cl, CO and an adatom, a finer k-mesh than the energies' moved an energy of adsorption by up to 0.02 eV (1.5%), a wider cell (where the site was the same) by 0.02 eV (1.3%), and more held layers by 0.03 eV (2.0%), where the percentages are of those energies' mean size. The solid MoSi2 of a cycle's reactions is the usual form, against which this one's static energy is +0.028 eV an atom in rev-vdW-DF2. The film is taken to be this form of the crystal, though it may grow in another, or be amorphous.", "method": "Plane-wave PAW DFT. rev-vdW-DF2 made the structures and vibrations, from starts that learned potentials proposed, and r²SCAN+rVV10, optB88-vdW and RPBE are single points on those structures. optB88-vdW is close kin to rev-vdW-DF2, so their agreement shows little, and RPBE has no dispersion, so it binds large fragments too weakly. A star marks what is adsorbed. Each fragment is alone in its cell on a clean face, where a film that grows is crowded and rough. Energies are electronic, with no zero-point energy unless they say so. The slab is Mo18Si42, with its lowest 27 atoms held, in a cell of 1.07 nm² by 22.5 Å, with a dipole correction. Its k-mesh is 2×2 shifted for structures and 3×3 for energies, which are extrapolated from a Gaussian smearing of 0.2 eV. Each energy had a search for lower electronic states. rev-vdW-DF2's also tested for a magnet, and the other methods have spin only where it found one. Free molecules and solids were relaxed in rev-vdW-DF2 too, in cells and meshes of their own, and each method has one cutoff for them and the slab. Atoms count as bonded within 1.22 times the sum of their covalent radii plus 0.1 Å, and hollows of different stacking aren't told apart. Wavenumbers are with the slab held still, so by the reduced mass the stretch of a bond to one of its atoms is too low, by up to about half where that atom is much the lighter.", "search": "The learned potential PET-MAD relaxed 40 starts, which were made by docking it at random sites. It then tried 16 changes to the lowest. Another learned potential relaxed 96 more starts. DFT relaxed 5 of the proposed structures.", "known_errors": ["Against 9 binding energies of H, O and small molecules on Ru, Rh and Ir, derived from measurements, the mean absolute error was 0.33 eV (29% of the mean size) in rev-vdW-DF2, 0.49 (43%) in r²SCAN+rVV10, 0.33 (29%) in optB88-vdW and 0.29 (25%) in RPBE. In rev-vdW-DF2, all of them were too strong. RPBE's error is mostly that of NH₃ and two alkanes, which it binds too weakly or not at all. In rev-vdW-DF2, 7 differences between them of over 0.2 eV (0.61 on average) were 25% off, and 100% had the right sign. So rev-vdW-DF2 missed our pass mark (0.2 eV and 25%, with differences under 50% off and 85% right in sign). Trends between faces are barely tested. No measured case had a halogen, a precursor or a large ligand, or was on Mo or a compound.", "A random 75 early fragments were searched again, about three times as hard and from another seed. In rev-vdW-DF2 that found a state over 0.1 eV lower (3% of a mean formation energy) in 6 of them, by at most 0.8 eV. The larger ones among them had had about 50 to 65 starts on PET-MAD, where later ones have 112."], "formation_energy_eV": {"reaction": "2 CH4(g) → CH3CH* + 2 H2(g)", "rev-vdW-DF2": 0.97, "r²SCAN+rVV10": 1.03, "optB88-vdW": 0.96, "RPBE": 1.55, "range": "0.59 eV, 52% of their mean size (0.07 eV without RPBE)", "signs": "agree"}, "in_rev-vdW-DF2": {"bonded": "C to 2 Si", "bonds_to_the_slab_Å": {"C1–Si(s)": [1.9, 1.96]}, "own_bonds_Å": {"C1–H2": 1.1, "C1–C3": 1.52, "C3–H4": 1.1, "C3–H5": 1.1, "C3–H6": 1.1}, "bader_charge_e": -1.17, "bader_charges_e": {"C1": -1.25, "H2": 0.04, "C3": 0.04, "H4": 0.0, "H5": 0.0, "H6": 0.0}, "work_function_eV": {"clean": 5.07, "with_it": 4.7}, "largest_move_of_a_slab_atom_Å": 0.12, "wavenumbers_cm-1": "97 154 195 292 434 515 849 939 1015 1022 1216 1356 1433 1436 2920 2963 2979 2995", "poses_and_their_eV_above_it_on_the_structures_mesh": [["C to 2 Si", 0.0], ["C to 2 Si", 0.02], ["C to 1 Mo and 1 Si", 0.29], ["C to 1 Mo and 1 Si", 0.35]], "structure_Å": "C1 0.00 0.00 1.38; H2 -0.69 -0.76 1.78; C3 0.69 0.79 2.48; H4 -0.05 1.34 3.09; H5 1.40 1.53 2.07; H6 1.24 0.12 3.16; Si(s) -0.79 0.97 -0.06; Si(s) 1.12 -0.86 0.02"}, "run_times": ["a search for a fragment's poses with the learned potential PET-MAD (66 atoms): 132 s on 16 vCPUs (Intel Xeon).", "relaxations with a learned potential, and not DFT (66 atoms): 13 s on one shared H100.", "rev-vdW-DF2 relaxation of a slab, 6 runs (60 to 66 atoms): 35 to 113 s each on 16 vCPUs (AMD EPYC, Intel Xeon).", "rev-vdW-DF2 single point on a slab, with a search for lower electronic states, 3 runs (60 to 66 atoms): 17 to 202 s each on 16 vCPUs (AMD EPYC).", "r²SCAN+rVV10 single point on a slab, with a search for lower electronic states, 2 runs (60 to 66 atoms): 61 to 100 s each on 16 vCPUs (AMD EPYC, Intel Xeon).", "optB88-vdW single point on a slab, with a search for lower electronic states, 2 runs (60 to 66 atoms): 24 to 101 s each on 16 vCPUs (AMD EPYC, Intel Xeon).", "RPBE single point on a slab, with a search for lower electronic states, 2 runs (60 to 66 atoms): 22 to 34 s each on 16 vCPUs (AMD EPYC, Intel Xeon).", "rev-vdW-DF2 force constants of an adsorbate by finite differences in the DFT code (66 atoms): 893 s on 16 vCPUs (Intel Xeon)."]}